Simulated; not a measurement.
{"formula": "CrCoGe", "space_group": "P6_3/mmc", "property": "phonon-limited electrical resistivity", "method": {"name": "Harmonic phonons and their coupling to each spin's electrons by linear response in PBEsol, without spin–orbit coupling, and then the Boltzmann equation with the spins held in the ground state's order, whose result our own script scales to the converged plasma energies", "program": "dft", "known_error": "It leaves out magnons and disorder of the spins, and in our tests it gave 0.24 to 0.79 times the measured resistivities of seven magnets that are ordered at 300 K, and Fe's current a polarisation of 21%, against 77% measured in a film (arXiv:2412.20531)."}, "notes": ["The mesh of phonons stands for a supercell 12 Å wide.", "Magnons and disorder of the spins are left out. They add to the resistivity and mix the two spins' currents, the more so the nearer the ordering temperature is, which isn't calculated here.", "A magnet's phonons are interpolated plainly, with no correction from the mesh for the Fermi surface, which can put λ a fifth or more off.", "These numbers are for spins that are held in order, which can itself make directions differ. If the real crystal orders only below 300 K, or not at all, then at 300 K its current isn't polarised, and any disordered moments may scatter more than the phonons do.", "It's in PBEsol since we don't run r²SCAN's linear response on magnets.", "The remaining notes are on the crystal's structure and ground state.", "A real form can lie above another if it is made at high pressure or temperature. DFT can also misrank two forms, as r²SCAN puts rutile above anatase, and hcp Co above bcc.", "r²SCAN puts the magnetic metals Cr, Fe and Co too low in energy beside many of their compounds, so one that has been made can seem unstable, most of all where that element is among its competing phases.", "r²SCAN can give a metal moments that are too large, or that the real one lacks, and can choose the wrong order.", "r²SCAN's large moments on Cr made several metals' volumes over 5% too large in our tests."], "caution": "Some of these results are doubtful; see the notes after them.", "structure": {"cell": {"a": 4.096, "c": 5.154}, "sites": [["Cr", "2a", 0, 0, 0], ["Co", "2c", "1/3", "2/3", 0.25], ["Ge", "2d", "1/3", "2/3", 0.75]], "relaxed_in": "r²SCAN", "starting_structure": "a measured one from the Crystallography Open Database"}, "values": {"resistivity_300K_microohm_cm": 48, "resistivity_by_axis_300K_microohm_cm": {"a": 44, "c": 58}, "current_weighted_mean_free_path_300K_nm": 2.7, "size_of_the_currents_spin_polarisation_percent": 0, "carriers_by_spin": {"each": {"plasma_energy_eV": 2.8, "states_at_fermi_level_per_eV_per_atom": 0.48, "electron_phonon_coupling_lambda": 0.84, "transport_electron_phonon_coupling": 0.74}}}, "ground_state": {"method": "r²SCAN", "program": "dft", "energy_above_hull_meV_per_atom": 41, "magnetic_order": "antiferromagnetic"}, "notes_on_the_results": {"notes": ["The values aren't for the structure given, but for the one to which it relaxes again in PBEsol, where its volume is 4.3% smaller. The moments within its atoms' spheres are 26% below the ground state's.", "The resistivity that is given without an axis is the inverse of the conductivity's mean over directions, any mean free path is a mean too, and each plasma energy a root mean square. The mean free path is so short that a real crystal's resistivity would begin to saturate.", "The two spins conduct alike along every direction, so the current isn't polarised.", "Any mean free path isn't scaled to the converged plasma energies, and its convergence wasn't checked. With an eighth of the points on the mesh for the Fermi surface, the resistivity differs by up to 1%. For any spin that carries much of the current, the full mesh's density of states is within 3% of the converged one. The phonons' own mesh wasn't refined. The phonons were calculated directly at none of the wavevectors that would double the primitive cell, so an instability there could be missed.", "The remaining notes are on the crystal's structure and ground state.", "The crystal lies 41 meV per atom above another structure of this formula, one built by analogy in space group Pnma."]}, "run_times": {"this_property": ["PBEsol single point, 2 runs (6 atoms, spin-polarised): 5 s (180 k-points) and 14 s (1,440 k-points) on 4 vCPUs (AMD EPYC).", "PBEsol relaxation (6 atoms, 567 k-points, spin-polarised, 5 steps): 13 s on 4 vCPUs (AMD EPYC).", "PBEsol DFPT electron–phonon coupling with its ground state and Boltzmann resistivity (6 atoms, 9×9×9 k-mesh, 3×3×3 q-mesh, 20×20×20 fine k- and q-mesh, spin-polarised): 29 min on 60 vCPUs (Intel Xeon).", "Together these used 29 vCPU-hours."]}}